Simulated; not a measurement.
{"formula": "Hf2NiPt9", "space_group": "P4/mmm", "property": "electric field gradients and quadrupole couplings", "method": {"name": "r²SCAN", "program": "our DFT code", "known_error": "These runs use our DFT code's usual PAW data, as the ground state did."}, "notes": ["The gradients are for atoms at rest. Vzz is the tensor's principal value of largest size. A coupling is the size of eQVzz/h, for the isotope's tabulated quadrupole moment Q (Stone, IAEA, INDC(NDS)-0833, 2021). A site's number counts its element's sites in the structure's order.", "Spin–orbit coupling is left out, which can move the gradients at and beside Hf and Pt. In our tests it moved some heavy elements' by next to nothing, and Bi's in Bi₂Se₃ by over half.", "The remaining notes are on the crystal's structure and ground state.", "r²SCAN can give a metal moments that are too large, or that the real one lacks, and can choose the wrong order."], "caution": "Some of these results are doubtful; see the notes after them.", "structure": {"cell": {"a": 3.964, "c": 11.879}, "sites": [["Hf", "2g", 0, 0, 0.3258], ["Ni", "1a", 0, 0, 0], ["Pt", "1c", 0.5, 0.5, 0], ["Pt", "2e", 0, 0.5, 0.5], ["Pt", "2h", 0.5, 0.5, 0.3315], ["Pt", "4i", 0, 0.5, 0.1622]], "relaxed_in": "r²SCAN", "starting_structure": "a calculated one from the Alexandria database"}, "values": {"sites": {"Hf": {"Vzz_1e21_V_per_m2": -1.79, "asymmetry": 0.06, "isotope": "177Hf", "quadrupole_coupling_size_MHz": 146, "highest_NQR_line_MHz": 31.2}, "Ni": {"Vzz_1e21_V_per_m2": -1.5, "asymmetry": 0.72, "isotope": "61Ni", "quadrupole_coupling_size_MHz": 5.88, "highest_NQR_line_MHz": 3.19}, "Pt1": {"Vzz_1e21_V_per_m2": -3.38, "asymmetry": 0.06, "Vzz_axis": "along c"}, "Pt2": {"Vzz_1e21_V_per_m2": -5.93, "asymmetry": 0.08, "Vzz_axis": "at right angles to c"}, "Pt3": {"Vzz_1e21_V_per_m2": -9.74, "asymmetry": 0.05, "Vzz_axis": "along c"}, "Pt4": {"Vzz_1e21_V_per_m2": -5.83, "asymmetry": 0.01, "Vzz_axis": "at right angles to c"}}}, "ground_state": {"method": "r²SCAN", "program": "our DFT code", "energy_above_hull_meV_per_atom": 9, "magnetic_order": "antiferromagnetic"}, "notes_on_the_results": {"notes": ["By Löwdin's projections in our DFT code, Pt2's d orbitals hold 8.97 electrons, and dxy + dx²−y² − (dxz + dyz)/2 − dz² is +0.02, with z along the axis of Vzz; Pt3's d orbitals hold 8.96 electrons, and dxy + dx²−y² − (dxz + dyz)/2 − dz² is +0.01, with z along the axis of Vzz; Pt4's d orbitals hold 8.98 electrons, and dxy + dx²−y² − (dxz + dyz)/2 − dz² is +0.04, with z along the axis of Vzz. These counts move charge from anions to cations, so they compare only between sites with like neighbours, and to about 0.03 electron. A positive imbalance makes Vzz more positive, but uneven p orbitals, which aren't counted, often outweigh it.", "The gradient at Pt1, Pt2, Pt3 and Pt4 is what is left of large parts that cancel.", "The gradient at Ni is less sure than the known error says. In our repeats of gradients over 0.3 × 10²¹ V/m² that passed our other checks, our DFT code's and VASP's sizes differed by over a quarter at 17 of 48 sites of Ni, against 4% of the sites of most other elements.", "At Hf and Ni, a coarser mesh of k-points may change the gradient by up to a quarter, or by 0.04 × 10²¹ V/m² where it is small.", "We haven't compared a gradient at Pt1, Pt2, Pt3 and Pt4 with measurement, so the known error doesn't cover it.", "The gradients are those of the magnetic state, whose order, uneven filling of the orbitals or slight distortion can give a site a gradient or an asymmetry that the structure's symmetry forbids. Where it makes a site's atoms differ, the largest is given. Vzz runs from −5.83 to −5.34 at Pt4. An NQR line leaves out the hyperfine field of that order, which would split it."]}, "run_times": {"this_property": ["Our DFT code, r²SCAN single point with electric field gradients (24 atoms, 528 k-points, spin-polarised): 4.8 min on 16 vCPUs (Intel Xeon).", "Our DFT code, r²SCAN single point with electric field gradients on a coarser k-mesh as a check (24 atoms, 280 k-points, spin-polarised): 3.0 min on 16 vCPUs (Intel Xeon).", "Our DFT code, r²SCAN single point (24 atoms, 280 k-points, spin-polarised): 3.6 min on 16 vCPUs (AMD EPYC).", "Together these used 3.0 vCPU-hours."]}}